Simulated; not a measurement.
{"formula": "Ca2I3Cl", "space_group": "C2/m", "property": "band gap", "method": {"name": "HSE06, without phonons or spin–orbit coupling, but for the values that name the coupling", "program": "dft"}, "notes": ["HSE06's band edges were sought on its k-mesh, at points where the ground state's bands lie at or near their edges, and where its own levels pointed to a narrower gap. So a place that symmetry doesn't fix is usually taken from those bands, and is only rough.", "The change that spin–orbit coupling makes to the gap is from HSE06 made self-consistent with it.", "Coordinates of k are in the reciprocal axes of the conventional cell."], "caution": "The crystal's structure or ground state is in some doubt; see the notes after the results.", "values": {"band_gap_eV": 4.78, "gap_type": "indirect", "valence_top_at": "Γ", "conduction_bottom_at": "zone-boundary point k = (1, 0, −1)", "least_direct_gap_eV": 4.91, "least_direct_gap_at": "near k = (0.35, 0, −0.59)", "band_gap_with_spin_orbit_eV": 4.45, "least_direct_gap_with_spin_orbit_eV": 4.6}, "structure": {"cell": {"a": 18.51, "b": 4.377, "c": 15.073, "beta": 131.35}, "sites": [["Ca", "4i", 0.2508, 0, 0.3721], ["Ca", "4i", 0.2442, 0, 0.8654], ["I", "4i", 0.1231, 0, 0.9384], ["I", "4i", 0.1188, 0, 0.4382], ["I", "4i", 0.3815, 0, 0.814], ["Cl", "4i", 0.3434, 0, 0.2856]], "relaxed_in": "r²SCAN+rVV10", "starting_structure": "a calculated one from the Alexandria database"}, "ground_state": {"method": "r²SCAN+rVV10", "program": "dft", "energy_above_hull_meV_per_atom": 24, "band_gap_eV": 4.1, "band_gap_with_spin_orbit_eV": 3.8, "magnetic_order": "none"}, "notes_on_the_results": {"notes": ["The remaining notes are on the crystal's structure and ground state.", "The crystal's relaxation moved far from the starting structure."], "on_the_method": {"known_error": "In our tests on ten ionic halides to which it gave 4 to 6 eV, HSE06 was 1.1 to 2.6 eV narrower than the measured band gap."}}, "run_times": {"this_property": ["HSE06 single point with band energies, 2 runs (12 atoms): 20 s (16 k-points, bands at 1 k-point) and 39 s (24 k-points, bands at 4 k-points) on 16 vCPUs (Intel Xeon).", "HSE06+SOC single point with band energies (12 atoms, 16 k-points, bands at 1 k-point): 62 s on 32 vCPUs (Intel Xeon).", "Together these used 49 vCPU-minutes."]}}